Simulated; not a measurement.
{"material": "amorphous SiO₂/largely crystalline HfO₂ with an oxide layer of 50% Be and 50% Zr", "family": "dipole layers between amorphous silica and largely crystalline hafnia", "design": {"dopant": "Zr", "codopant": "Be", "share": 50}, "added_cations_1e14_per_cm2": {"Be": 3.63, "Zr": 3.63}, "method": "Learned potentials made this structure. NEP89 quenched the two films, and PET-MAD relaxed them, and then, with every mass set to 25 u, melted the middle of the stack at 5000 K, held it at 3200 K for 4.5 ps, cooled it to 1400 K in 9 ps and then to 100 K, and relaxed it. r²SCAN at 500 eV (PAW, Γ point, dipole correction) then relaxed it for up to 12 steps, towards 0.12 eV/Å. Atoms tagged 0 stayed where the potentials put them, and those tagged 2 moved as one body. The undoped stacks' and crystalline oxides' values were calculated beforehand in the DFT code, with the same PAW files. A threshold shift is the vacuum step of a blank, which is the same stack with a layer of HfO₂, less this stack's.", "check_against_measurements": "This method missed its check: for six elements, differences between mean shifts were 0.32 V off, where 0.25 was allowed and predicting no change gives 0.44. That supports a large change's direction, and not its size. The other quantities are unchecked. No measured shift was compared for Be. No measured shift was compared for Zr.", "limits": "There is no silicon channel, gate metal or fixed charge, and the layer was put at the interface by hand. The potentials have no explicit long-range electrostatics. PET-MAD's energies favour large dipoles more than r²SCAN's do, so it probably exaggerates differences between layers. The slab's free faces can set its gap. The melt's height is fixed by an assumed volume for each oxide, which the added thickness mostly repeats.", "note": "This is one small glass. Its step scatters from glass to glass by 0.6 to 1.2 V, depending on the layer, so only the mean of many is a prediction. A state's shares are as the DFT code divides it among the atoms, and another division would give other shares.", "zero_of_the_shifts": "The blank only adds HfO₂ to HfO₂, which should shift nothing, yet its vacuum step lies 0.26 ± 0.05 V from that of the stack with no layer, for an unknown cause. So the zero of these shifts is unsure by about that much, and those from the blank were mostly more negative than the measured ones.", "threshold_shift_of_all_cells_V": {"mean": 0.034, "standard_error": 0.067, "cells": 128, "mean_from_the_stack_with_no_layer": 0.299}, "r2SCAN": {"vacuum_step_hafnia_less_silica_eV": -1.101, "slab_gap_eV": 4.516, "highest_filled_state_shares": {"O": 0.94, "Si": 0.01, "Hf": 0.03, "Be": 0.0, "Zr": 0.02}, "lowest_empty_state_shares": {"O": 0.4, "Si": 0.0, "Hf": 0.6, "Be": 0.0, "Zr": 0.0}, "threshold_shift_V": -0.487, "largest_force_left_eV_per_angstrom": 0.118, "dopants": {"Be": {"effective_coordination_number": 3.09, "oxygen_bond_angstrom": 1.546, "share_of_its_oxygens_on_Si": 1.0, "share_of_its_oxygens_on_Hf": 0.0}, "Zr": {"effective_coordination_number": 5.15, "oxygen_bond_angstrom": 2.064, "share_of_its_oxygens_on_Si": 0.5, "share_of_its_oxygens_on_Hf": 0.55}}, "Si_O_Si_bridges": 39, "oxygens_on_one_Si": 18, "O_O_bonds": 0}, "structure_from_the_learned_potentials": {"cell_angstrom": [10.5, 10.5, 28.0], "elements": "O Si O O Si O O O O O O O Si Si O O Si Si O O Si O O O O O O Si Si O Si Si O Si Si Si O Si O O O Si Si O O O O O Si Si O O Si Si O O O O O O Si O O O O Si O O O O Si O O O O Hf O O Hf O O O O O O O Hf O O O O O O Hf O O O O Hf O O O Hf Hf O O Hf Hf O O O O O O O O Hf O Hf O Hf Hf O Hf O Hf O Hf O Hf Hf O Hf O O Hf O Hf Hf O O Hf O Hf O Be O Zr Be O Be O Zr O O Zr O O Be O O Zr O O", "tags": "11101010001001110000010010011111101100010101111100010010000101001011001012222211221111222121212211221211112221111112122212222121211121212221121111111111111111111111", "positions_angstrom": [[3.882, 5.848, 10.2], [10.432, 7.501, 13.891], [0.891, 3.703, 12.037], [10.174, 3.996, 5.071], [5.858, 2.058, 11.655], [6.128, 1.006, 5.549], [5.542, 1.435, 10.099], [4.032, 7.667, 8.172], [0.287, 7.834, 7.387], [8.171, 8.088, 7.736], [3.816, 7.6, 15.645], [9.475, 1.37, 5.462], [5.433, 10.312, 6.443], [3.793, 4.347, 9.367], [9.804, 8.543, 9.762], [9.972, 1.627, 11.333], [9.619, 8.668, 8.136], [2.504, 10.096, 6.704], [2.319, 4.42, 5.449], [2.261, 8.677, 5.902], [0.765, 8.012, 5.842], [6.718, 6.615, 9.787], [1.303, 0.606, 6.332], [10.314, 9.224, 5.231], [8.305, 7.407, 11.754], [5.412, 8.695, 6.125], [7.575, 3.194, 5.373], [0.023, 4.489, 14.268], [2.647, 6.629, 11.047], [5.332, 4.07, 9.716], [5.859, 4.556, 13.202], [8.56, 1.037, 11.017], [10.321, 4.035, 9.597], [4.936, 7.294, 6.868], [5.023, 0.108, 13.914], [1.113, 4.236, 10.57], [6.409, 2.52, 7.675], [6.594, 1.3, 8.736], [6.242, 6.45, 7.315], [2.52, 3.581, 10.009], [8.523, 5.543, 8.295], [9.288, 8.574, 11.334], [10.264, 0.127, 6.116], [8.019, 1.168, 9.458], [9.78, 3.097, 13.714], [2.46, 8.057, 10.312], [6.22, 5.575, 11.939], [2.96, 6.576, 12.611], [9.132, 2.937, 5.779], [0.816, 5.0, 5.703], [6.099, 10.469, 7.926], [1.311, 5.843, 10.621], [6.217, 2.586, 6.05], [9.75, 4.507, 8.168], [10.116, 5.933, 13.6], [9.269, 3.171, 7.383], [0.504, 5.069, 7.301], [4.152, 6.164, 5.991], [0.719, 6.55, 5.139], [4.539, 9.456, 10.07], [3.755, 4.588, 6.222], [1.591, 4.579, 14.63], [2.544, 9.824, 8.297], [3.454, 4.271, 7.786], [10.428, 8.434, 12.534], [7.463, 6.754, 8.308], [5.033, 0.741, 12.292], [8.481, 9.986, 11.47], [3.888, 0.28, 6.302], [4.923, 3.544, 5.723], [3.398, 8.76, 9.206], [9.679, 10.195, 7.578], [8.968, 2.457, 17.247], [2.71, 2.506, 20.909], [10.484, 2.498, 21.104], [4.114, 7.747, 21.399], [2.742, 0.749, 22.86], [7.994, 0.749, 22.861], [10.314, 4.283, 17.657], [3.791, 2.509, 17.303], [10.478, 5.994, 21.108], [7.988, 4.248, 22.875], [1.348, 0.614, 18.887], [3.856, 4.273, 19.276], [3.524, 9.988, 13.909], [6.455, 9.784, 16.939], [9.361, 4.244, 21.4], [2.738, 4.246, 22.87], [0.303, 0.743, 22.919], [1.367, 4.298, 19.051], [2.701, 5.992, 20.912], [5.961, 5.968, 17.415], [7.951, 5.992, 20.914], [7.471, 6.078, 18.854], [7.96, 2.508, 20.914], [10.484, 9.492, 21.1], [9.116, 0.76, 19.234], [3.747, 7.701, 19.154], [1.451, 2.497, 22.492], [7.99, 7.745, 22.865], [3.894, 0.763, 19.218], [5.549, 7.752, 22.929], [5.419, 7.868, 16.944], [10.398, 0.807, 17.497], [9.676, 4.324, 15.679], [9.09, 4.172, 19.274], [4.114, 4.248, 21.399], [6.702, 2.5, 22.496], [5.23, 9.497, 21.108], [6.525, 4.22, 19.092], [9.103, 7.812, 19.225], [6.534, 0.853, 18.87], [8.823, 6.008, 17.431], [3.419, 5.403, 16.979], [4.744, 5.106, 14.214], [0.299, 7.746, 22.924], [5.002, 4.218, 17.619], [5.554, 0.748, 22.922], [9.366, 7.743, 21.396], [5.547, 4.248, 22.928], [7.694, 9.628, 18.796], [4.12, 0.75, 21.396], [2.738, 7.745, 22.867], [6.698, 5.997, 22.5], [5.235, 2.501, 21.106], [7.667, 2.553, 18.816], [5.227, 6.0, 21.113], [2.701, 9.512, 18.838], [2.708, 9.496, 20.911], [2.443, 6.016, 18.612], [10.039, 7.631, 17.385], [9.042, 9.536, 17.236], [1.45, 9.493, 22.492], [1.303, 8.156, 18.311], [7.96, 9.496, 20.912], [2.42, 2.488, 18.788], [0.296, 4.244, 22.926], [9.371, 0.744, 21.394], [6.7, 9.497, 22.494], [3.793, 9.728, 17.074], [6.804, 7.665, 15.65], [1.446, 5.992, 22.496], [6.55, 7.945, 18.799], [5.143, 0.962, 17.254], [8.39, 0.866, 15.1], [10.363, 2.66, 12.34], [5.125, 1.094, 15.176], [8.216, 2.792, 15.241], [4.858, 0.126, 10.816], [7.053, 3.943, 14.085], [5.584, 5.47, 10.383], [5.188, 3.303, 12.348], [7.762, 9.367, 15.262], [9.491, 8.094, 15.106], [6.411, 2.714, 16.99], [3.014, 5.973, 14.576], [0.837, 6.016, 17.265], [7.427, 1.902, 11.868], [7.204, 6.605, 11.281], [1.425, 7.621, 14.604], [0.948, 2.549, 17.317], [2.534, 9.204, 15.394], [1.036, 10.194, 16.245], [6.306, 9.655, 13.887]]}, "structure_after_r2SCAN": {"cell_angstrom": [10.5, 10.5, 28.0], "elements": "O Si O O Si O O O O O O O Si Si O O Si Si O O Si O O O O O O Si Si O Si Si O Si Si Si O Si O O O Si Si O O O O O Si Si O O Si Si O O O O O O Si O O O O Si O O O O Si O O O O Hf O O Hf O O O O O O O Hf O O O O O O Hf O O O O Hf O O O Hf Hf O O Hf Hf O O O O O O O O Hf O Hf O Hf Hf O Hf O Hf O Hf O Hf Hf O Hf O O Hf O Hf Hf O O Hf O Hf O Be O Zr Be O Be O Zr O O Zr O O Be O O Zr O O", "tags": "11101010001001110000010010011111101100010101111100010010000101001011001012222211221111222121212211221211112221111112122212222121211121212221121111111111111111111111", "positions_angstrom": [[3.875, 5.87, 10.136], [10.362, 7.572, 13.706], [0.932, 3.687, 11.99], [10.174, 3.996, 5.071], [5.761, 2.233, 11.522], [6.128, 1.006, 5.549], [5.487, 1.516, 9.991], [4.032, 7.667, 8.172], [0.287, 7.834, 7.387], [8.171, 8.088, 7.736], [3.703, 7.797, 15.425], [9.475, 1.37, 5.462], [5.433, 10.312, 6.443], [3.814, 4.359, 9.354], [9.752, 8.59, 9.754], [9.928, 1.636, 11.288], [9.619, 8.668, 8.136], [2.504, 10.096, 6.704], [2.319, 4.42, 5.449], [2.261, 8.677, 5.902], [0.765, 8.012, 5.842], [6.712, 6.661, 9.777], [1.303, 0.606, 6.332], [10.314, 9.224, 5.231], [8.213, 7.53, 11.778], [5.412, 8.695, 6.125], [7.575, 3.194, 5.373], [-0.048, 4.59, 14.042], [2.642, 6.645, 10.991], [5.361, 4.111, 9.728], [5.73, 4.708, 13.141], [8.488, 1.104, 11.013], [10.337, 4.02, 9.584], [4.936, 7.294, 6.868], [4.864, 0.265, 13.685], [1.146, 4.23, 10.527], [6.409, 2.52, 7.675], [6.594, 1.3, 8.736], [6.242, 6.45, 7.315], [2.562, 3.571, 10.001], [8.523, 5.543, 8.295], [9.204, 8.669, 11.295], [10.264, 0.127, 6.116], [8.012, 1.177, 9.441], [9.712, 3.18, 13.539], [2.455, 8.075, 10.282], [6.047, 5.772, 11.917], [2.972, 6.594, 12.541], [9.132, 2.937, 5.779], [0.816, 5.0, 5.703], [6.099, 10.469, 7.926], [1.323, 5.836, 10.555], [6.217, 2.586, 6.05], [9.75, 4.507, 8.168], [10.09, 6.02, 13.32], [9.269, 3.171, 7.383], [0.504, 5.069, 7.301], [4.152, 6.164, 5.991], [0.719, 6.55, 5.139], [4.541, 9.497, 10.052], [3.755, 4.588, 6.222], [1.491, 4.662, 14.492], [2.544, 9.824, 8.297], [3.454, 4.271, 7.786], [10.417, 8.548, 12.395], [7.463, 6.754, 8.308], [4.875, 0.942, 12.124], [8.379, 10.062, 11.479], [3.888, 0.28, 6.302], [4.923, 3.544, 5.723], [3.41, 8.777, 9.196], [9.679, 10.195, 7.578], [8.851, 2.66, 16.954], [2.555, 2.764, 20.564], [10.329, 2.756, 20.759], [3.959, 8.006, 21.055], [2.587, 1.007, 22.516], [7.839, 1.008, 22.516], [10.178, 4.515, 17.361], [3.671, 2.751, 16.978], [10.323, 6.252, 20.764], [7.833, 4.507, 22.53], [1.213, 0.854, 18.549], [3.72, 4.534, 18.921], [3.388, 10.104, 13.644], [6.352, 10.042, 16.625], [9.206, 4.503, 21.055], [2.583, 4.504, 22.525], [0.148, 1.001, 22.574], [1.222, 4.527, 18.75], [2.546, 6.25, 20.567], [5.755, 6.245, 17.153], [7.796, 6.25, 20.569], [7.312, 6.32, 18.525], [7.806, 2.766, 20.569], [10.33, 9.751, 20.756], [8.983, 0.994, 18.901], [3.611, 7.947, 18.819], [1.297, 2.755, 22.147], [7.836, 8.004, 22.52], [3.751, 1.014, 18.876], [5.394, 8.01, 22.584], [5.289, 8.158, 16.683], [10.277, 1.027, 17.168], [9.529, 4.54, 15.406], [8.928, 4.417, 18.947], [3.959, 4.507, 21.054], [6.548, 2.758, 22.152], [5.075, 9.755, 20.763], [6.372, 4.448, 18.732], [8.966, 8.066, 18.895], [6.392, 1.093, 18.569], [8.668, 6.239, 17.119], [3.226, 5.585, 16.668], [4.672, 5.132, 14.27], [0.144, 8.004, 22.579], [4.885, 4.455, 17.243], [5.399, 1.007, 22.577], [9.211, 8.002, 21.052], [5.392, 4.507, 22.583], [7.578, 9.875, 18.46], [3.965, 1.009, 21.051], [2.584, 8.004, 22.522], [6.543, 6.256, 22.155], [5.08, 2.759, 20.762], [7.52, 2.789, 18.492], [5.072, 6.258, 20.768], [2.555, 9.758, 18.505], [2.553, 9.754, 20.566], [2.305, 6.247, 18.318], [9.9, 7.85, 17.064], [8.929, 9.762, 16.9], [1.296, 9.751, 22.147], [1.18, 8.417, 17.942], [7.805, 9.754, 20.567], [2.287, 2.741, 18.443], [0.142, 4.502, 22.581], [9.216, 1.003, 21.049], [6.546, 9.756, 22.149], [3.672, 9.962, 16.758], [6.694, 7.874, 15.408], [1.292, 6.251, 22.151], [6.419, 8.208, 18.51], [5.004, 1.19, 16.96], [8.29, 1.019, 14.801], [10.377, 2.663, 12.256], [4.961, 1.301, 14.896], [8.112, 2.944, 14.995], [4.785, 0.238, 10.71], [7.033, 4.167, 13.874], [5.553, 5.559, 10.357], [5.092, 3.447, 12.282], [7.658, 9.533, 14.952], [9.38, 8.18, 14.87], [6.296, 2.925, 16.653], [2.916, 6.058, 14.532], [0.692, 6.243, 16.994], [7.328, 2.021, 11.778], [7.091, 6.754, 11.295], [1.322, 7.688, 14.458], [0.818, 2.786, 16.992], [2.384, 9.357, 15.127], [0.912, 10.43, 15.908], [6.156, 9.828, 13.637]]}, "run_times": ["melt and quench of 2 cells with the learned potential PET-MAD, 64 runs (164 atoms): 2,131 to 5,766 s each on 4 vCPUs (AMD EPYC, Intel Xeon).", "r²SCAN relaxation, 128 runs (164 atoms): 101 to 643 s each on 16 vCPUs (AMD EPYC, Intel Xeon).", "HSE06 single point, 4 runs (164 atoms): 531 to 794 s each on 16 vCPUs (AMD EPYC, Intel Xeon)."]}